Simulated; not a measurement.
{"material": "amorphous Si₀.₉Ga₀.₁O₁.₄₂N₀.₃₅ on 4H-SiC", "family": "amorphous insulators on GaN and silicon carbide", "design": {"channel": "4H-SiC", "host": "Si", "guest": "Ga", "share": 0.1, "nitrogen": 0.2}, "what": "one periodic stack of amorphous Si₀.₉Ga₀.₁O₁.₄₂N₀.₃₅ and 4H-SiC(0001), with two interfaces", "formula": "Ga4C120H24N16O66Si156", "method": "Quenched from the melt with the learned potential PET-MAD, and partly relaxed in r²SCAN with the channel's inner planes held. The barriers use this stack's line-up, HSE06 edges for the channel, and dielectric-dependent PBE0 edges for the vibrating glass. The channel is two mirrored halves, whose backs are capped with hydrogen and face each other across a gap.", "check_against_measurements": {"summary": "Barriers for holes were compared with 18 photoemission values from three groups, mostly of simple oxides on GaN. A change of insulator within one group's values was 0.63 eV off, against 1.03 eV for predicting no change, but among the metal oxides alone it was hardly better than predicting no change. Barriers for electrons failed the same check (1.6 eV off, no better than no change), and oxynitrides, the interface's own dipole and the other properties are unchecked.", "properties": {"barrier for holes": {"bar": "missed, with an error in a change of 0.63 eV, where 0.5 was allowed and predicting no change gives 1.03", "least_change_taken_as_resolved": "0.65 eV"}}, "failed": {"barrier for electrons": "an error in a change of 1.63 eV, against a bar of 0.50 and 1.60 for predicting no change"}}, "known_limit": "Against 12 measured cases on GaN and SiC, ten of this method's conduction edges were within about 0.8 eV, as often high as low. MgO's was about 3 eV too low, and that of an oxide of Al and Ti 1.5 eV too high. So a change in the barrier for electrons between insulators was no better than predicting none.", "caveats": ["By our own rule, a cell is partly crystallised if its cations' strongest Bragg peak is over half a perfect crystal's. Glassy ones have 0.15 to 0.4 of it, and some lie between.", "The hybrid's gaps of these glasses can miss those of real films by about 2 eV either way. Silica's is 9.9 eV against a measured 8.9 (Afanas'ev and Stesmans, 2000), and MgO's barriers on GaN are 2.3 eV for holes and 0.1 for electrons, against a measured 1.2 and 2.8 (Supardan and colleagues, 2019)."], "against_photoemission": "This very pair wasn't compared. In the check's SiO₂ on 4H-SiC, the insulator's conduction edge over the channel's valence edge is 0.13 eV above one group's measured value, and the barrier for holes is 0.88 eV above one group's measured value. Nitrogen moves the valence edge, and this design may miss by another amount.", "quench_ps": 13.8, "partly_crystallised": false, "strongest_bragg_peak_of_the_cations": 0.205, "barriers_ev": {"electrons": 2.562, "holes": 1.686}, "r2scan_gap_at_one_k_point_ev": 1.31, "largest_force_left_ev_angstrom": 0.099, "structure_from_learned_potential": {"lattice_angstrom": [[9.228, 5.328, 0.0], [-9.228, 5.328, 0.0], [0.0, 0.0, 45.391]], "sites_fractional": [["Si", 0.0048, 0.4987, 0.6024], ["Si", 0.1696, 0.833, 0.6026], ["Si", 0.0016, 0.0002, 0.5996], ["Si", 0.1667, 0.326, 0.6043], ["Si", 0.3373, 0.673, 0.6066], ["Si", 0.3339, 0.167, 0.6015], ["Si", 0.498, 0.5103, 0.6063], ["Si", 0.6745, 0.8412, 0.6032], ["Si", 0.5029, 0.0072, 0.6031], ["Si", 0.6661, 0.3371, 0.6029], ["Si", 0.8366, 0.6681, 0.6038], ["Si", 0.8357, 0.1666, 0.6029], ["C", 0.1711, 0.6676, 0.5899], ["C", 0.3349, 0.0009, 0.5889], ["C", 0.1692, 0.1671, 0.5874], ["C", 0.3305, 0.502, 0.5919], ["C", 0.5032, 0.8371, 0.5911], ["C", 0.4998, 0.3404, 0.5909], ["C", 0.6686, 0.6693, 0.5912], ["C", 0.8358, 0.0028, 0.5879], ["C", 0.6702, 0.1715, 0.5897], ["C", 0.8363, 0.5014, 0.5903], ["C", 0.0017, 0.8316, 0.5893], ["C", 0.0026, 0.331, 0.59], ["Si", 0.1682, 0.6667, 0.5483], ["Si", 0.3334, 0.9999, 0.5477], ["Si", 0.1672, 0.1673, 0.547], ["Si", 0.3326, 0.5004, 0.5491], ["Si", 0.5, 0.8336, 0.5487], ["Si", 0.4997, 0.3354, 0.5485], ["Si", 0.6666, 0.6667, 0.5487], ["Si", 0.8333, 0.0005, 0.5472], ["Si", 0.6673, 0.1675, 0.548], ["Si", 0.8338, 0.5003, 0.5482], ["Si", 0.0002, 0.8324, 0.5477], ["Si", 0.0007, 0.3326, 0.5482], ["C", 0.1667, 0.5, 0.5345], ["C", 0.3333, 0.8333, 0.5345], ["C", 0.1667, 1.0, 0.5345], ["C", 0.3333, 0.3333, 0.5345], ["C", 0.5, 0.6667, 0.5345], ["C", 0.5, 0.1667, 0.5345], ["C", 0.6667, 0.5, 0.5345], ["C", 0.8333, 0.8333, 0.5345], ["C", 0.6667, 1.0, 0.5345], ["C", 0.8333, 0.3333, 0.5345], ["C", 0.0, 0.6667, 0.5345], ["C", 0.0, 0.1667, 0.5345], ["Si", 0.1667, 0.5, 0.4928], ["Si", 0.3333, 0.8333, 0.4928], ["Si", 0.1667, 1.0, 0.4928], ["Si", 0.3333, 0.3333, 0.4928], ["Si", 0.5, 0.6667, 0.4928], ["Si", 0.5, 0.1667, 0.4928], ["Si", 0.6667, 0.5, 0.4928], ["Si", 0.8333, 0.8333, 0.4928], ["Si", 0.6667, 1.0, 0.4928], ["Si", 0.8333, 0.3333, 0.4928], ["Si", 0.0, 0.6667, 0.4928], ["Si", 0.0, 0.1667, 0.4928], ["C", 0.1667, 0.6667, 0.4789], ["C", 0.3333, 0.0, 0.4789], ["C", 0.1667, 0.1667, 0.4789], ["C", 0.3333, 0.5, 0.4789], ["C", 0.5, 0.8333, 0.4789], ["C", 0.5, 0.3333, 0.4789], ["C", 0.6667, 0.6667, 0.4789], ["C", 0.8333, 0.0, 0.4789], ["C", 0.6667, 0.1667, 0.4789], ["C", 0.8333, 0.5, 0.4789], ["C", 0.0, 0.8333, 0.4789], ["C", 0.0, 0.3333, 0.4789], ["Si", 0.1667, 0.6667, 0.4373], ["Si", 0.3333, 0.0, 0.4373], ["Si", 0.1667, 0.1667, 0.4373], ["Si", 0.3333, 0.5, 0.4373], ["Si", 0.5, 0.8333, 0.4373], ["Si", 0.5, 0.3333, 0.4373], ["Si", 0.6667, 0.6667, 0.4373], ["Si", 0.8333, 0.0, 0.4373], ["Si", 0.6667, 0.1667, 0.4373], ["Si", 0.8333, 0.5, 0.4373], ["Si", 0.0, 0.8333, 0.4373], ["Si", 0.0, 0.3333, 0.4373], ["C", 1.0, 0.5, 0.4236], ["C", 0.1667, 0.8333, 0.4236], ["C", 0.0, 0.0, 0.4236], ["C", 0.1667, 0.3333, 0.4236], ["C", 0.3333, 0.6667, 0.4236], ["C", 0.3333, 0.1667, 0.4236], ["C", 0.5, 0.5, 0.4236], ["C", 0.6667, 0.8333, 0.4236], ["C", 0.5, 1.0, 0.4236], ["C", 0.6667, 0.3333, 0.4236], ["C", 0.8333, 0.6667, 0.4236], ["C", 0.8333, 0.1667, 0.4236], ["Si", 1.0, 0.5, 0.3819], ["Si", 0.1667, 0.8333, 0.3819], ["Si", 0.0, 0.0, 0.3819], ["Si", 0.1667, 0.3333, 0.3819], ["Si", 0.3333, 0.6667, 0.3819], ["Si", 0.3333, 0.1667, 0.3819], ["Si", 0.5, 0.5, 0.3819], ["Si", 0.6667, 0.8333, 0.3819], ["Si", 0.5, 1.0, 0.3819], ["Si", 0.6667, 0.3333, 0.3819], ["Si", 0.8333, 0.6667, 0.3819], ["Si", 0.8333, 0.1667, 0.3819], ["C", 0.1667, 0.6667, 0.368], ["C", 0.3333, 0.0, 0.368], ["C", 0.1667, 0.1667, 0.368], ["C", 0.3333, 0.5, 0.368], ["C", 0.5, 0.8333, 0.368], ["C", 0.5, 0.3333, 0.368], ["C", 0.6667, 0.6667, 0.368], ["C", 0.8333, 0.0, 0.368], ["C", 0.6667, 0.1667, 0.368], ["C", 0.8333, 0.5, 0.368], ["C", 0.0, 0.8333, 0.368], ["C", 0.0, 0.3333, 0.368], ["H", 0.1667, 0.6667, 0.3444], ["H", 0.3333, 0.0, 0.3444], ["H", 0.1667, 0.1667, 0.3444], ["H", 0.3333, 0.5, 0.3444], ["H", 0.5, 0.8333, 0.3444], ["H", 0.5, 0.3333, 0.3444], ["H", 0.6667, 0.6667, 0.3444], ["H", 0.8333, 0.0, 0.3444], ["H", 0.6667, 0.1667, 0.3444], ["H", 0.8333, 0.5, 0.3444], ["H", 0.0, 0.8333, 0.3444], ["H", 0.0, 0.3333, 0.3444], ["Si", 0.0013, 0.508, 0.0019], ["Si", 0.1702, 0.8391, 0.0053], ["Si", 0.0065, 0.996, 0.9972], ["Si", 0.1653, 0.3404, 0.9981], ["Si", 0.3281, 0.6748, 0.9995], ["Si", 0.3355, 0.1729, 0.0001], ["Si", 0.4923, 0.5057, 0.0008], ["Si", 0.6657, 0.8337, 0.9959], ["Si", 0.5024, 0.0105, 0.9987], ["Si", 0.6681, 0.3403, 0.0012], ["Si", 0.8351, 0.6716, 0.9992], ["Si", 0.8393, 0.1768, 0.9988], ["C", 0.1675, 0.6707, 0.0166], ["C", 0.3379, 0.0088, 0.0149], ["C", 0.1661, 0.1708, 0.0114], ["C", 0.3285, 0.5056, 0.0137], ["C", 0.5012, 0.8399, 0.011], ["C", 0.4992, 0.3408, 0.014], ["C", 0.6647, 0.669, 0.0127], ["C", 0.8361, 0.0022, 0.0098], ["C", 0.6702, 0.1719, 0.0135], ["C", 0.8331, 0.5047, 0.0141], ["C", 0.9995, 0.8347, 0.0153], ["C", 0.0023, 0.3394, 0.014], ["Si", 0.1672, 0.6666, 0.0569], ["Si", 0.335, 0.0022, 0.0561], ["Si", 0.166, 0.1672, 0.0545], ["Si", 0.332, 0.5008, 0.0554], ["Si", 0.5006, 0.8348, 0.0543], ["Si", 0.4998, 0.3349, 0.0556], ["Si", 0.6663, 0.6671, 0.0549], ["Si", 0.8338, 0.9999, 0.0538], ["Si", 0.6675, 0.1671, 0.0553], ["Si", 0.8331, 0.5009, 0.0557], ["Si", 0.999, 0.8335, 0.0561], ["Si", 0.0006, 0.3341, 0.0555], ["C", 0.1667, 0.5, 0.0692], ["C", 0.3333, 0.8333, 0.0692], ["C", 0.1667, 1.0, 0.0692], ["C", 0.3333, 0.3333, 0.0692], ["C", 0.5, 0.6667, 0.0692], ["C", 0.5, 0.1667, 0.0692], ["C", 0.6667, 0.5, 0.0692], ["C", 0.8333, 0.8333, 0.0692], ["C", 0.6667, 1.0, 0.0692], ["C", 0.8333, 0.3333, 0.0692], ["C", 0.0, 0.6667, 0.0692], ["C", 0.0, 0.1667, 0.0692], ["Si", 0.1667, 0.5, 0.1109], ["Si", 0.3333, 0.8333, 0.1109], ["Si", 0.1667, 1.0, 0.1109], ["Si", 0.3333, 0.3333, 0.1109], ["Si", 0.5, 0.6667, 0.1109], ["Si", 0.5, 0.1667, 0.1109], ["Si", 0.6667, 0.5, 0.1109], ["Si", 0.8333, 0.8333, 0.1109], ["Si", 0.6667, 1.0, 0.1109], ["Si", 0.8333, 0.3333, 0.1109], ["Si", 0.0, 0.6667, 0.1109], ["Si", 0.0, 0.1667, 0.1109], ["C", 0.1667, 0.6667, 0.1248], ["C", 0.3333, 0.0, 0.1248], ["C", 0.1667, 0.1667, 0.1248], ["C", 0.3333, 0.5, 0.1248], ["C", 0.5, 0.8333, 0.1248], ["C", 0.5, 0.3333, 0.1248], ["C", 0.6667, 0.6667, 0.1248], ["C", 0.8333, 0.0, 0.1248], ["C", 0.6667, 0.1667, 0.1248], ["C", 0.8333, 0.5, 0.1248], ["C", 0.0, 0.8333, 0.1248], ["C", 0.0, 0.3333, 0.1248], ["Si", 0.1667, 0.6667, 0.1664], ["Si", 0.3333, 0.0, 0.1664], ["Si", 0.1667, 0.1667, 0.1664], ["Si", 0.3333, 0.5, 0.1664], ["Si", 0.5, 0.8333, 0.1664], ["Si", 0.5, 0.3333, 0.1664], ["Si", 0.6667, 0.6667, 0.1664], ["Si", 0.8333, 0.0, 0.1664], ["Si", 0.6667, 0.1667, 0.1664], ["Si", 0.8333, 0.5, 0.1664], ["Si", 0.0, 0.8333, 0.1664], ["Si", 0.0, 0.3333, 0.1664], ["C", 1.0, 0.5, 0.1802], ["C", 0.1667, 0.8333, 0.1802], ["C", 0.0, 0.0, 0.1802], ["C", 0.1667, 0.3333, 0.1802], ["C", 0.3333, 0.6667, 0.1802], ["C", 0.3333, 0.1667, 0.1802], ["C", 0.5, 0.5, 0.1802], ["C", 0.6667, 0.8333, 0.1802], ["C", 0.5, 1.0, 0.1802], ["C", 0.6667, 0.3333, 0.1802], ["C", 0.8333, 0.6667, 0.1802], ["C", 0.8333, 0.1667, 0.1802], ["Si", 1.0, 0.5, 0.2219], ["Si", 0.1667, 0.8333, 0.2219], ["Si", 0.0, 0.0, 0.2219], ["Si", 0.1667, 0.3333, 0.2219], ["Si", 0.3333, 0.6667, 0.2219], ["Si", 0.3333, 0.1667, 0.2219], ["Si", 0.5, 0.5, 0.2219], ["Si", 0.6667, 0.8333, 0.2219], ["Si", 0.5, 1.0, 0.2219], ["Si", 0.6667, 0.3333, 0.2219], ["Si", 0.8333, 0.6667, 0.2219], ["Si", 0.8333, 0.1667, 0.2219], ["C", 0.1667, 0.6667, 0.2358], ["C", 0.3333, 0.0, 0.2358], ["C", 0.1667, 0.1667, 0.2358], ["C", 0.3333, 0.5, 0.2358], ["C", 0.5, 0.8333, 0.2358], ["C", 0.5, 0.3333, 0.2358], ["C", 0.6667, 0.6667, 0.2358], ["C", 0.8333, 0.0, 0.2358], ["C", 0.6667, 0.1667, 0.2358], ["C", 0.8333, 0.5, 0.2358], ["C", 0.0, 0.8333, 0.2358], ["C", 0.0, 0.3333, 0.2358], ["H", 0.1667, 0.6667, 0.2593], ["H", 0.3333, 0.0, 0.2593], ["H", 0.1667, 0.1667, 0.2593], ["H", 0.3333, 0.5, 0.2593], ["H", 0.5, 0.8333, 0.2593], ["H", 0.5, 0.3333, 0.2593], ["H", 0.6667, 0.6667, 0.2593], ["H", 0.8333, 0.0, 0.2593], ["H", 0.6667, 0.1667, 0.2593], ["H", 0.8333, 0.5, 0.2593], ["H", 0.0, 0.8333, 0.2593], ["H", 0.0, 0.3333, 0.2593], ["O", 0.9477, 0.5461, 0.8762], ["O", 0.0168, 0.4886, 0.6376], ["Si", 0.6514, 0.6471, 0.7731], ["O", 0.8336, 0.2857, 0.8707], ["N", 0.5643, 0.7071, 0.6964], ["Si", 0.5932, 0.0542, 0.8125], ["Si", 0.3254, 0.0759, 0.8012], ["O", 0.2276, 0.6785, 0.8874], ["O", 0.1425, 0.0659, 0.6827], ["O", 0.3711, 0.8066, 0.7445], ["Si", 0.9796, 0.8181, 0.9417], ["N", 0.6296, 0.9883, 0.683], ["O", 0.9986, 0.3954, 0.9169], ["O", 0.2462, 0.3183, 0.8374], ["Si", 0.77, 0.0105, 0.6606], ["Si", 0.1088, 0.964, 0.8523], ["Ga", 0.5152, 0.3348, 0.7594], ["Si", 0.6647, 0.3572, 0.6736], ["O", 0.9778, 0.1356, 0.924], ["O", 0.1645, 0.2853, 0.64], ["N", 0.3492, 0.6949, 0.6461], ["O", 0.656, 0.8099, 0.9601], ["N", 0.8049, 0.7388, 0.7898], ["O", 0.3603, 0.1802, 0.9643], ["O", 0.5209, 0.9039, 0.7943], ["O", 0.6861, 0.8118, 0.8373], ["Si", 0.9486, 0.017, 0.8995], ["N", 0.6828, 0.9584, 0.7448], ["Si", 0.3672, 0.6582, 0.8834], ["O", 0.0238, 0.3621, 0.6879], ["O", 0.4755, 0.417, 0.7263], ["N", 0.7276, 0.6549, 0.7374], ["Si", 0.5911, 0.572, 0.713], ["O", 0.6466, 0.5095, 0.6821], ["Si", 0.5152, 0.8358, 0.7624], ["O", 0.0118, 0.0073, 0.6353], ["O", 0.6096, 0.5293, 0.914], ["O", 0.5048, 0.0338, 0.6383], ["O", 0.7006, 0.8677, 0.6387], ["O", 0.5191, 0.2312, 0.9168], ["O", 0.1188, 0.2236, 0.7165], ["Si", 0.0045, 0.4862, 0.6731], ["O", 0.0132, 0.5358, 0.9663], ["Si", 0.2121, 0.4569, 0.8326], ["Si", 0.3193, 0.5243, 0.947], ["Si", 0.8223, 0.8564, 0.8145], ["N", 0.3372, 0.2056, 0.7777], ["O", 0.0689, 0.4461, 0.8459], ["N", 0.1054, 0.0775, 0.8785], ["O", 0.9633, 0.2164, 0.7604], ["Si", 0.9132, 0.7656, 0.7329], ["O", 0.3501, 0.5854, 0.8507], ["O", 0.4646, 0.5209, 0.9634], ["Si", 0.0034, 0.3812, 0.8802], ["Si", 0.509, 0.1922, 0.9509], ["O", 0.9612, 0.4441, 0.7761], ["O", 0.6325, 0.0254, 0.8446], ["O", 0.9638, 0.9048, 0.8341], ["Si", 0.6621, 0.9075, 0.8618], ["O", 0.9107, 0.8594, 0.9131], ["O", 0.8433, 0.6696, 0.64], ["O", 0.1649, 0.4652, 0.7383], ["O", 0.6514, 0.3929, 0.872], ["Si", 0.0748, 0.391, 0.7686], ["Si", 0.2214, 0.2575, 0.8726], ["Ga", 0.3275, 0.3584, 0.7943], ["Si", 0.7951, 0.37, 0.7889], ["O", 0.8654, 0.2142, 0.9634], ["N", 0.2985, 0.6648, 0.9605], ["N", 0.2069, 0.4409, 0.795], ["O", 0.3812, 0.3235, 0.8856], ["O", 0.3126, 0.1539, 0.6375], ["N", 0.8433, 0.4698, 0.6809], ["O", 0.652, 0.341, 0.6385], ["Si", 0.0231, 0.0543, 0.7071], ["O", 0.347, 0.9114, 0.6841], ["O", 0.6919, 0.3526, 0.761], ["O", 0.1292, 0.3304, 0.8841], ["O", 0.834, 0.1525, 0.6392], ["O", 0.3606, 0.5614, 0.9124], ["O", 0.0338, 0.9686, 0.9623], ["Si", 0.1616, 0.3857, 0.7078], ["O", 0.9907, 0.9447, 0.7347], ["O", 0.7352, 0.1657, 0.79], ["O", 0.4888, 0.5452, 0.6419], ["N", 0.8547, 0.9902, 0.6912], ["Si", 0.1461, 0.6838, 0.9517], ["N", 0.0758, 0.7409, 0.9233], ["Si", 0.0022, 0.2803, 0.9403], ["O", 0.5061, 0.0442, 0.9625], ["Si", 0.6808, 0.9028, 0.7086], ["O", 0.0294, 0.7192, 0.7431], ["O", 0.4903, 0.1217, 0.8113], ["O", 0.6516, 0.3315, 0.9654], ["Si", 0.4299, 0.6154, 0.6678], ["O", 0.9135, 0.7524, 0.6956], ["O", 0.5224, 0.8059, 0.8825], ["Si", 0.5435, 0.3746, 0.8982], ["Si", 0.8311, 0.6222, 0.6738], ["O", 0.8437, 0.005, 0.7981], ["O", 0.1201, 0.8293, 0.8649], ["O", 0.5562, 0.2, 0.687], ["Si", 0.5077, 0.0358, 0.6741], ["O", 0.5323, 0.4833, 0.7859], ["N", 0.169, 0.3628, 0.959], ["O", 0.1767, 0.8217, 0.6385], ["O", 0.1296, 0.6466, 0.6839], ["Ga", 0.21, 0.8072, 0.7561], ["Si", 0.8123, 0.0809, 0.7712], ["Si", 0.7957, 0.4086, 0.857], ["O", 0.5249, 0.6915, 0.7659], ["Ga", 0.6641, 0.6515, 0.9445], ["O", 0.8082, 0.9922, 0.881], ["Si", 0.1612, 0.1333, 0.6505], ["Si", 0.2529, 0.7703, 0.6632], ["N", 0.8397, 0.6839, 0.9616], ["Si", 0.086, 0.7005, 0.8875], ["O", 0.1774, 0.8298, 0.9698], ["O", 0.2473, 0.0684, 0.8323], ["O", 0.3045, 0.482, 0.6874], ["O", 0.2416, 0.9166, 0.7873], ["N", 0.7815, 0.4153, 0.8216]]}, "structure_after_r2scan": {"lattice_angstrom": [[9.228, 5.328, 0.0], [-9.228, 5.328, 0.0], [0.0, 0.0, 45.391]], "sites_fractional": [["Si", 0.0031, 0.4955, 0.6028], ["Si", 0.1685, 0.8298, 0.6031], ["Si", 0.0001, 0.9973, 0.6001], ["Si", 0.1656, 0.3233, 0.6046], ["Si", 0.3361, 0.6692, 0.6069], ["Si", 0.3326, 0.1636, 0.6019], ["Si", 0.4966, 0.5062, 0.6065], ["Si", 0.6732, 0.8378, 0.6035], ["Si", 0.5015, 0.0037, 0.6033], ["Si", 0.6645, 0.3333, 0.6032], ["Si", 0.8347, 0.6645, 0.604], ["Si", 0.8339, 0.1631, 0.6034], ["C", 0.1693, 0.6644, 0.5901], ["C", 0.3339, 0.998, 0.5892], ["C", 0.168, 0.1642, 0.5876], ["C", 0.3296, 0.499, 0.5919], ["C", 0.5021, 0.8343, 0.5913], ["C", 0.4986, 0.3371, 0.5911], ["C", 0.6673, 0.6664, 0.5913], ["C", 0.8347, 0.0, 0.5882], ["C", 0.6688, 0.1683, 0.59], ["C", 0.8349, 0.4982, 0.5904], ["C", 0.0006, 0.8291, 0.5897], ["C", 0.0012, 0.3282, 0.5903], ["Si", 0.1679, 0.6662, 0.5485], ["Si", 0.3332, 0.9993, 0.5479], ["Si", 0.167, 0.1668, 0.5472], ["Si", 0.3321, 0.4998, 0.5492], ["Si", 0.4998, 0.8331, 0.5489], ["Si", 0.4994, 0.3348, 0.5487], ["Si", 0.6664, 0.6662, 0.5489], ["Si", 0.8332, 0.0002, 0.5475], ["Si", 0.6672, 0.167, 0.5483], ["Si", 0.8336, 0.4997, 0.5484], ["Si", 0.0001, 0.832, 0.548], ["Si", 0.0004, 0.3319, 0.5484], ["C", 0.1667, 0.5, 0.5345], ["C", 0.3333, 0.8333, 0.5345], ["C", 0.1667, 1.0, 0.5345], ["C", 0.3333, 0.3333, 0.5345], ["C", 0.5, 0.6667, 0.5345], ["C", 0.5, 0.1667, 0.5345], ["C", 0.6667, 0.5, 0.5345], ["C", 0.8333, 0.8333, 0.5345], ["C", 0.6667, 1.0, 0.5345], ["C", 0.8333, 0.3333, 0.5345], ["C", 0.0, 0.6667, 0.5345], ["C", 0.0, 0.1667, 0.5345], ["Si", 0.1667, 0.5, 0.4928], ["Si", 0.3333, 0.8333, 0.4928], ["Si", 0.1667, 1.0, 0.4928], ["Si", 0.3333, 0.3333, 0.4928], ["Si", 0.5, 0.6667, 0.4928], ["Si", 0.5, 0.1667, 0.4928], ["Si", 0.6667, 0.5, 0.4928], ["Si", 0.8333, 0.8333, 0.4928], ["Si", 0.6667, 1.0, 0.4928], ["Si", 0.8333, 0.3333, 0.4928], ["Si", 0.0, 0.6667, 0.4928], ["Si", 0.0, 0.1667, 0.4928], ["C", 0.1667, 0.6667, 0.4789], ["C", 0.3333, 0.0, 0.4789], ["C", 0.1667, 0.1667, 0.4789], ["C", 0.3333, 0.5, 0.4789], ["C", 0.5, 0.8333, 0.4789], ["C", 0.5, 0.3333, 0.4789], ["C", 0.6667, 0.6667, 0.4789], ["C", 0.8333, 0.0, 0.4789], ["C", 0.6667, 0.1667, 0.4789], ["C", 0.8333, 0.5, 0.4789], ["C", 0.0, 0.8333, 0.4789], ["C", 0.0, 0.3333, 0.4789], ["Si", 0.1667, 0.6667, 0.4373], ["Si", 0.3333, 0.0, 0.4373], ["Si", 0.1667, 0.1667, 0.4373], ["Si", 0.3333, 0.5, 0.4373], ["Si", 0.5, 0.8333, 0.4373], ["Si", 0.5, 0.3333, 0.4373], ["Si", 0.6667, 0.6667, 0.4373], ["Si", 0.8333, 0.0, 0.4373], ["Si", 0.6667, 0.1667, 0.4373], ["Si", 0.8333, 0.5, 0.4373], ["Si", 0.0, 0.8333, 0.4373], ["Si", 0.0, 0.3333, 0.4373], ["C", 1.0, 0.5, 0.4236], ["C", 0.1667, 0.8333, 0.4236], ["C", 0.0, 0.0, 0.4236], ["C", 0.1667, 0.3333, 0.4236], ["C", 0.3333, 0.6667, 0.4236], ["C", 0.3333, 0.1667, 0.4236], ["C", 0.5, 0.5, 0.4236], ["C", 0.6667, 0.8333, 0.4236], ["C", 0.5, 1.0, 0.4236], ["C", 0.6667, 0.3333, 0.4236], ["C", 0.8333, 0.6667, 0.4236], ["C", 0.8333, 0.1667, 0.4236], ["Si", 1.0, 0.5, 0.3819], ["Si", 0.1667, 0.8333, 0.3819], ["Si", 0.0, 0.0, 0.3819], ["Si", 0.1667, 0.3333, 0.3819], ["Si", 0.3333, 0.6667, 0.3819], ["Si", 0.3333, 0.1667, 0.3819], ["Si", 0.5, 0.5, 0.3819], ["Si", 0.6667, 0.8333, 0.3819], ["Si", 0.5, 1.0, 0.3819], ["Si", 0.6667, 0.3333, 0.3819], ["Si", 0.8333, 0.6667, 0.3819], ["Si", 0.8333, 0.1667, 0.3819], ["C", 0.1667, 0.6667, 0.368], ["C", 0.3333, 0.0, 0.368], ["C", 0.1667, 0.1667, 0.368], ["C", 0.3333, 0.5, 0.368], ["C", 0.5, 0.8333, 0.368], ["C", 0.5, 0.3333, 0.368], ["C", 0.6667, 0.6667, 0.368], ["C", 0.8333, 0.0, 0.368], ["C", 0.6667, 0.1667, 0.368], ["C", 0.8333, 0.5, 0.368], ["C", 0.0, 0.8333, 0.368], ["C", 0.0, 0.3333, 0.368], ["H", 0.1667, 0.6667, 0.3444], ["H", 0.3333, 0.0, 0.3444], ["H", 0.1667, 0.1667, 0.3444], ["H", 0.3333, 0.5, 0.3444], ["H", 0.5, 0.8333, 0.3444], ["H", 0.5, 0.3333, 0.3444], ["H", 0.6667, 0.6667, 0.3444], ["H", 0.8333, 0.0, 0.3444], ["H", 0.6667, 0.1667, 0.3444], ["H", 0.8333, 0.5, 0.3444], ["H", 0.0, 0.8333, 0.3444], ["H", 0.0, 0.3333, 0.3444], ["Si", 0.999, 0.5033, 0.0021], ["Si", 0.1675, 0.8343, 0.0049], ["Si", 0.0046, 0.9913, 0.9974], ["Si", 0.1636, 0.3352, 0.9986], ["Si", 0.3266, 0.6701, 0.9994], ["Si", 0.3342, 0.1685, 0.0002], ["Si", 0.491, 0.5014, 0.0011], ["Si", 0.6643, 0.8293, 0.996], ["Si", 0.5011, 0.0063, 0.999], ["Si", 0.6665, 0.336, 0.0015], ["Si", 0.8328, 0.667, 0.9998], ["Si", 0.8378, 0.1726, 0.9992], ["C", 0.1661, 0.6672, 0.0165], ["C", 0.3353, 0.0038, 0.0149], ["C", 0.1649, 0.1666, 0.0116], ["C", 0.3274, 0.5019, 0.0139], ["C", 0.4998, 0.8362, 0.011], ["C", 0.4979, 0.3371, 0.0142], ["C", 0.6631, 0.6652, 0.0131], ["C", 0.8348, 0.9988, 0.01], ["C", 0.669, 0.1683, 0.0138], ["C", 0.8315, 0.5007, 0.0144], ["C", 0.9983, 0.831, 0.0155], ["C", 0.0008, 0.3358, 0.0143], ["Si", 0.1669, 0.6661, 0.0567], ["Si", 0.3344, 0.0012, 0.0559], ["Si", 0.1658, 0.1663, 0.0545], ["Si", 0.3316, 0.5002, 0.0554], ["Si", 0.5002, 0.834, 0.0543], ["Si", 0.4995, 0.3344, 0.0556], ["Si", 0.666, 0.6663, 0.0549], ["Si", 0.8335, 0.9991, 0.0538], ["Si", 0.6674, 0.1665, 0.0552], ["Si", 0.8328, 0.5001, 0.0557], ["Si", 0.9989, 0.8328, 0.0561], ["Si", 0.0004, 0.3337, 0.0555], ["C", 0.1667, 0.5, 0.0692], ["C", 0.3333, 0.8333, 0.0692], ["C", 0.1667, 1.0, 0.0692], ["C", 0.3333, 0.3333, 0.0692], ["C", 0.5, 0.6667, 0.0692], ["C", 0.5, 0.1667, 0.0692], ["C", 0.6667, 0.5, 0.0692], ["C", 0.8333, 0.8333, 0.0692], ["C", 0.6667, 1.0, 0.0692], ["C", 0.8333, 0.3333, 0.0692], ["C", 0.0, 0.6667, 0.0692], ["C", 0.0, 0.1667, 0.0692], ["Si", 0.1667, 0.5, 0.1109], ["Si", 0.3333, 0.8333, 0.1109], ["Si", 0.1667, 1.0, 0.1109], ["Si", 0.3333, 0.3333, 0.1109], ["Si", 0.5, 0.6667, 0.1109], ["Si", 0.5, 0.1667, 0.1109], ["Si", 0.6667, 0.5, 0.1109], ["Si", 0.8333, 0.8333, 0.1109], ["Si", 0.6667, 1.0, 0.1109], ["Si", 0.8333, 0.3333, 0.1109], ["Si", 0.0, 0.6667, 0.1109], ["Si", 0.0, 0.1667, 0.1109], ["C", 0.1667, 0.6667, 0.1248], ["C", 0.3333, 0.0, 0.1248], ["C", 0.1667, 0.1667, 0.1248], ["C", 0.3333, 0.5, 0.1248], ["C", 0.5, 0.8333, 0.1248], ["C", 0.5, 0.3333, 0.1248], ["C", 0.6667, 0.6667, 0.1248], ["C", 0.8333, 0.0, 0.1248], ["C", 0.6667, 0.1667, 0.1248], ["C", 0.8333, 0.5, 0.1248], ["C", 0.0, 0.8333, 0.1248], ["C", 0.0, 0.3333, 0.1248], ["Si", 0.1667, 0.6667, 0.1664], ["Si", 0.3333, 0.0, 0.1664], ["Si", 0.1667, 0.1667, 0.1664], ["Si", 0.3333, 0.5, 0.1664], ["Si", 0.5, 0.8333, 0.1664], ["Si", 0.5, 0.3333, 0.1664], ["Si", 0.6667, 0.6667, 0.1664], ["Si", 0.8333, 0.0, 0.1664], ["Si", 0.6667, 0.1667, 0.1664], ["Si", 0.8333, 0.5, 0.1664], ["Si", 0.0, 0.8333, 0.1664], ["Si", 0.0, 0.3333, 0.1664], ["C", 1.0, 0.5, 0.1802], ["C", 0.1667, 0.8333, 0.1802], ["C", 0.0, 0.0, 0.1802], ["C", 0.1667, 0.3333, 0.1802], ["C", 0.3333, 0.6667, 0.1802], ["C", 0.3333, 0.1667, 0.1802], ["C", 0.5, 0.5, 0.1802], ["C", 0.6667, 0.8333, 0.1802], ["C", 0.5, 1.0, 0.1802], ["C", 0.6667, 0.3333, 0.1802], ["C", 0.8333, 0.6667, 0.1802], ["C", 0.8333, 0.1667, 0.1802], ["Si", 1.0, 0.5, 0.2219], ["Si", 0.1667, 0.8333, 0.2219], ["Si", 0.0, 0.0, 0.2219], ["Si", 0.1667, 0.3333, 0.2219], ["Si", 0.3333, 0.6667, 0.2219], ["Si", 0.3333, 0.1667, 0.2219], ["Si", 0.5, 0.5, 0.2219], ["Si", 0.6667, 0.8333, 0.2219], ["Si", 0.5, 1.0, 0.2219], ["Si", 0.6667, 0.3333, 0.2219], ["Si", 0.8333, 0.6667, 0.2219], ["Si", 0.8333, 0.1667, 0.2219], ["C", 0.1667, 0.6667, 0.2358], ["C", 0.3333, 0.0, 0.2358], ["C", 0.1667, 0.1667, 0.2358], ["C", 0.3333, 0.5, 0.2358], ["C", 0.5, 0.8333, 0.2358], ["C", 0.5, 0.3333, 0.2358], ["C", 0.6667, 0.6667, 0.2358], ["C", 0.8333, 0.0, 0.2358], ["C", 0.6667, 0.1667, 0.2358], ["C", 0.8333, 0.5, 0.2358], ["C", 0.0, 0.8333, 0.2358], ["C", 0.0, 0.3333, 0.2358], ["H", 0.1667, 0.6667, 0.2593], ["H", 0.3333, 0.0, 0.2593], ["H", 0.1667, 0.1667, 0.2593], ["H", 0.3333, 0.5, 0.2593], ["H", 0.5, 0.8333, 0.2593], ["H", 0.5, 0.3333, 0.2593], ["H", 0.6667, 0.6667, 0.2593], ["H", 0.8333, 0.0, 0.2593], ["H", 0.6667, 0.1667, 0.2593], ["H", 0.8333, 0.5, 0.2593], ["H", 0.0, 0.8333, 0.2593], ["H", 0.0, 0.3333, 0.2593], ["O", 0.932, 0.5482, 0.8738], ["O", 0.0146, 0.4836, 0.638], ["Si", 0.6443, 0.6258, 0.774], ["O", 0.8293, 0.2771, 0.8726], ["N", 0.5615, 0.6957, 0.6968], ["Si", 0.5861, 0.0349, 0.8127], ["Si", 0.3158, 0.0542, 0.8006], ["O", 0.2131, 0.6545, 0.8881], ["O", 0.1418, 0.0599, 0.6829], ["O", 0.3674, 0.7876, 0.745], ["Si", 0.9779, 0.8088, 0.9423], ["N", 0.6273, 0.9787, 0.6835], ["O", 0.9982, 0.3839, 0.9168], ["O", 0.2428, 0.3029, 0.8381], ["Si", 0.7685, 0.0032, 0.661], ["Si", 0.1018, 0.9465, 0.8525], ["Ga", 0.5069, 0.3145, 0.759], ["Si", 0.6616, 0.3473, 0.6738], ["O", 0.972, 0.1224, 0.9245], ["O", 0.1638, 0.2825, 0.6404], ["N", 0.3458, 0.6868, 0.6467], ["O", 0.6533, 0.8024, 0.9604], ["N", 0.791, 0.7112, 0.7928], ["O", 0.3602, 0.1757, 0.9645], ["O", 0.5164, 0.8828, 0.7951], ["O", 0.6747, 0.7921, 0.8392], ["Si", 0.9431, 0.0036, 0.8998], ["N", 0.6785, 0.9385, 0.7455], ["Si", 0.3578, 0.6431, 0.8837], ["O", 0.0219, 0.355, 0.6882], ["O", 0.472, 0.4043, 0.7263], ["N", 0.725, 0.6414, 0.7382], ["Si", 0.5875, 0.5603, 0.7136], ["O", 0.6428, 0.4985, 0.6823], ["Si", 0.5114, 0.8162, 0.763], ["O", 0.0101, 0.0053, 0.6358], ["O", 0.6057, 0.5169, 0.9147], ["O", 0.5025, 0.0251, 0.6386], ["O", 0.6987, 0.8609, 0.639], ["O", 0.5198, 0.2213, 0.9168], ["O", 0.1134, 0.2124, 0.7169], ["Si", 0.002, 0.4789, 0.6734], ["O", 0.0097, 0.5278, 0.9665], ["Si", 0.2066, 0.4403, 0.8332], ["Si", 0.3162, 0.5148, 0.9472], ["Si", 0.8102, 0.8327, 0.8165], ["N", 0.3292, 0.1848, 0.7774], ["O", 0.0636, 0.4278, 0.8476], ["N", 0.0999, 0.0606, 0.8788], ["O", 0.9599, 0.1948, 0.762], ["Si", 0.9096, 0.752, 0.7325], ["O", 0.3431, 0.5703, 0.8511], ["O", 0.4623, 0.5149, 0.9639], ["Si", 0.9994, 0.354, 0.8808], ["Si", 0.508, 0.1859, 0.951], ["O", 0.9519, 0.4216, 0.776], ["O", 0.6279, 0.0111, 0.8451], ["O", 0.9492, 0.879, 0.8369], ["Si", 0.6534, 0.8922, 0.8629], ["O", 0.9045, 0.8473, 0.914], ["O", 0.8389, 0.6616, 0.6402], ["O", 0.1584, 0.4494, 0.7393], ["O", 0.646, 0.3819, 0.8715], ["Si", 0.0674, 0.3706, 0.7694], ["Si", 0.2191, 0.2394, 0.8729], ["Ga", 0.3199, 0.3367, 0.7947], ["Si", 0.7855, 0.3459, 0.7888], ["O", 0.8645, 0.2066, 0.9638], ["N", 0.2942, 0.6552, 0.9606], ["N", 0.199, 0.4206, 0.7957], ["O", 0.3771, 0.3085, 0.8865], ["O", 0.3104, 0.1491, 0.6378], ["N", 0.8397, 0.46, 0.6814], ["O", 0.648, 0.3323, 0.6388], ["Si", 0.02, 0.0429, 0.7073], ["O", 0.345, 0.9025, 0.6848], ["O", 0.6819, 0.328, 0.761], ["O", 0.1256, 0.3093, 0.8851], ["O", 0.83, 0.1462, 0.6398], ["O", 0.3552, 0.5472, 0.9125], ["O", 0.032, 0.9612, 0.9627], ["Si", 0.1579, 0.3752, 0.7083], ["O", 0.9884, 0.9316, 0.7346], ["O", 0.7282, 0.144, 0.7902], ["O", 0.485, 0.5358, 0.6422], ["N", 0.852, 0.9813, 0.6917], ["Si", 0.1421, 0.6739, 0.9513], ["N", 0.0689, 0.7276, 0.9232], ["Si", 0.0003, 0.2691, 0.9407], ["O", 0.505, 0.0387, 0.963], ["Si", 0.6768, 0.8896, 0.7086], ["O", 0.0241, 0.704, 0.7428], ["O", 0.4787, 0.0969, 0.8115], ["O", 0.649, 0.3254, 0.9658], ["Si", 0.4265, 0.6058, 0.6682], ["O", 0.9084, 0.7418, 0.6953], ["O", 0.5114, 0.7933, 0.8833], ["Si", 0.5419, 0.3639, 0.8982], ["Si", 0.8261, 0.6112, 0.6737], ["O", 0.8349, 0.9814, 0.7992], ["O", 0.1289, 0.8224, 0.8654], ["O", 0.5544, 0.1902, 0.6873], ["Si", 0.5057, 0.0258, 0.6744], ["O", 0.5246, 0.4606, 0.7859], ["N", 0.1661, 0.3541, 0.9596], ["O", 0.1757, 0.8166, 0.6389], ["O", 0.1259, 0.6397, 0.6843], ["Ga", 0.2047, 0.7865, 0.7558], ["Si", 0.807, 0.0593, 0.7721], ["Si", 0.793, 0.3995, 0.8573], ["O", 0.5182, 0.6703, 0.7664], ["Ga", 0.6634, 0.6458, 0.9442], ["O", 0.7996, 0.9773, 0.8822], ["Si", 0.1601, 0.1302, 0.6509], ["Si", 0.2501, 0.7627, 0.6635], ["N", 0.8363, 0.678, 0.9623], ["Si", 0.0766, 0.6859, 0.8871], ["O", 0.1698, 0.8198, 0.9693], ["O", 0.2337, 0.0498, 0.831], ["O", 0.302, 0.4733, 0.6883], ["O", 0.2341, 0.8933, 0.7871], ["N", 0.7718, 0.3855, 0.8219]]}, "definitions": "The barrier for holes is the channel's valence edge less the insulator's, and that for electrons is the insulator's conduction edge less the channel's. By our own rule, the glass's valence edge passes over one filled level for every 20 anions, which in oxides usually puts it 0.2 to 0.7 eV under the highest, and with nitrogen can put it further. Its conduction edge passes over up to as many empty levels that are spread over fewer than ten atoms.", "run_times": ["r²SCAN and HSE06 on the channel's crystal (8 atoms): 8 s on 16 vCPUs (Intel Xeon).", "melt, quench and vibrations of the glass with PET-MAD, 6 runs (119 atoms): 2,761 to 3,071 s each on 4 vCPUs (AMD EPYC).", "r²SCAN relaxation of the glass in the DFT code, 5 runs (119 atoms): 201 to 391 s each on 16 vCPUs (Intel Xeon).", "levels of the glass in the DFT code, once with HSE06 and twice with dielectric-dependent PBE0, 5 runs (119 atoms): 186 to 902 s each on 16 vCPUs (AMD EPYC, Intel Xeon).", "r²SCAN relaxation of the glass in the DFT code, with no result: 1,004 s on 16 vCPUs (Intel Xeon).", "melt and quench of the insulator on the channel with PET-MAD, 10 runs (290 atoms): 776 to 1,703 s each on 16 vCPUs (AMD EPYC, Intel Xeon).", "r²SCAN relaxation of the stack in the DFT code, 10 runs (386 atoms): 188 to 549 s each on 16 vCPUs (Intel Xeon)."]}